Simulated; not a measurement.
{"series": "on α-cristobalite SiO₂(101) with 4.9 single silanols per nm²: first a precursor of Si binds at O–H and loses NMe₂ as HNMe₂; and in this step the grafted group's NMe₂ gives a hydrogen to the central atom and leaves", "what_changes": "the rest of the precursor", "about": "These values are gathered from the members' own records, and the series may have further members that aren't given here. A pair of members is compared in the methods that have both. The methods disagree on it if two put it in opposite orders, each by more than any stated margin, and it's otherwise too close to tell if one is within that margin. Signs are counted likewise. A percentage is null where the mean size is within the margin. Agreement between methods doesn't show that they're right.", "quantities": [{"quantity": "the reaction energy, in eV", "methods_and_checks": ["Plane-wave PAW DFT on slabs in the DFT code, with no zero-point terms. A learned potential proposed the structures, r²SCAN+rVV10 converged them, and any other method is a single point on those. This sort of step hasn't been checked against measurements. Where 17 of our saddles' energies from the gas were set against experiments, mostly for small molecules on silicon and metals, r²SCAN+rVV10 was off by 0.38 eV on average (70% of their mean size), and too low in 16. On the same structures the error was 0.30 eV (55%) in rev-vdW-DF2, 0.28 eV (51%) in RPBE. RPBE has no dispersion term, so can put a state that dispersion binds, as it does a large adsorbed molecule, far too high. The methods' agreement is therefore also counted without it. A value “on a cluster” is a hybrid's on the slab, corrected to the named method on a cluster that is cut from it, and so isn't independent of that hybrid's."], "members": [{"member": "SiH(NMe₂)₃", "note": "Its own record lists a doubt.", "r²SCAN+rVV10": 2.1, "HSE06-D3(BJ)": 2.13, "rev-vdW-DF2": 1.9, "RPBE": 1.26, "ωB97M-V": 2.08}, {"member": "SiMe₂(NMe₂)₂", "r²SCAN+rVV10": 2.42, "CCSD(T) on a cluster": 2.29, "HSE06-D3(BJ)": 2.4, "rev-vdW-DF2": 2.25, "RPBE": 1.48, "ωB97M-V": 2.34}], "agreement": {"margin": 0.03, "all methods but RPBE and CCSD(T) on a cluster": {"on_each_member's_sign": {"agree": 2, "disagree": 0}, "on_each_pair's_order": {"agree": 1, "disagree": 0}}, "all methods": {"on_each_member's_sign": {"agree": 2, "disagree": 0}, "on_each_pair's_order": {"agree": 1, "disagree": 0}}, "HSE06-D3(BJ) against r²SCAN+rVV10": {"on_each_member's_sign": {"agree": 2, "disagree": 0}, "on_each_pair's_order": {"agree": 1, "disagree": 0}, "mean_difference": 0.005, "mean_absolute_difference_as_percent_of_the_mean_size": 1.1, "mean_absolute_difference_in_changes_between_members_as_percent_of_their_mean_size": 15.6}, "rev-vdW-DF2 against r²SCAN+rVV10": {"on_each_member's_sign": {"agree": 2, "disagree": 0}, "on_each_pair's_order": {"agree": 1, "disagree": 0}, "mean_difference": -0.185, "mean_absolute_difference_as_percent_of_the_mean_size": 8.2, "mean_absolute_difference_in_changes_between_members_as_percent_of_their_mean_size": 9.4}, "ωB97M-V against r²SCAN+rVV10": {"on_each_member's_sign": {"agree": 2, "disagree": 0}, "on_each_pair's_order": {"agree": 1, "disagree": 0}, "mean_difference": -0.05, "mean_absolute_difference_as_percent_of_the_mean_size": 2.2, "mean_absolute_difference_in_changes_between_members_as_percent_of_their_mean_size": 18.8}, "RPBE against r²SCAN+rVV10": {"on_each_member's_sign": {"agree": 2, "disagree": 0}, "on_each_pair's_order": {"agree": 1, "disagree": 0}, "mean_difference": -0.89, "mean_absolute_difference_as_percent_of_the_mean_size": 39.4, "mean_absolute_difference_in_changes_between_members_as_percent_of_their_mean_size": 31.2}}}]}